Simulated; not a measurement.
{"formula": "TaOsTe4", "space_group": "Pmn2_1", "property": "electric field gradients and quadrupole couplings", "method": {"name": "r²SCAN+rVV10", "program": "dft", "known_error": "These runs use's own PAW data, which differ from the ground state's."}, "notes": ["The gradients are for atoms at rest. Vzz is the tensor's principal value of largest size. A coupling is the size of eQVzz/h, for the isotope's tabulated quadrupole moment Q (Stone, IAEA, INDC(NDS)-0833, 2021). A site's number counts its element's sites in the structure's order.", "Spin–orbit coupling is left out, which can move the gradients at and beside Os, Ta and Te. In our tests it moved some heavy elements' by next to nothing, and Bi's in Bi₂Se₃ by over half."], "values": {"sites": {"Os1": {"Vzz_1e21_V_per_m2": 10.7, "asymmetry": 0.01, "Vzz_axis": "along c", "isotope": "189Os", "quadrupole_coupling_size_MHz": 222, "highest_NQR_line_MHz": 111}, "Os2": {"Vzz_1e21_V_per_m2": 11.6, "asymmetry": 0.04, "Vzz_axis": "along c", "isotope": "189Os", "quadrupole_coupling_size_MHz": 240, "highest_NQR_line_MHz": 120}, "Ta1": {"Vzz_1e21_V_per_m2": -11.9, "asymmetry": 0.18, "isotope": "181Ta", "quadrupole_coupling_size_MHz": 910, "highest_NQR_line_MHz": 194}, "Ta2": {"Vzz_1e21_V_per_m2": -13.9, "asymmetry": 0.17, "isotope": "181Ta", "quadrupole_coupling_size_MHz": 1066, "highest_NQR_line_MHz": 228}, "Te1": {"Vzz_1e21_V_per_m2": -16.8, "asymmetry": 0.43}, "Te2": {"Vzz_1e21_V_per_m2": 22.8, "asymmetry": 0.54}, "Te3": {"Vzz_1e21_V_per_m2": 9.5, "asymmetry": 0.72}, "Te4": {"Vzz_1e21_V_per_m2": 23.7, "asymmetry": 0.59}, "Te5": {"Vzz_1e21_V_per_m2": 9.74, "asymmetry": 0.79}, "Te6": {"Vzz_1e21_V_per_m2": -25.0, "asymmetry": 0.11}, "Te7": {"Vzz_1e21_V_per_m2": -17.9, "asymmetry": 0.3}, "Te8": {"Vzz_1e21_V_per_m2": -25.1, "asymmetry": 0.15}}}, "structure": {"cell": {"a": 3.766, "b": 12.397, "c": 13.428}, "sites": [["Os", "2a", 0, 0.0362, 0], ["Os", "2a", 0, 0.2709, 0.4857], ["Ta", "2a", 0, 0.5514, 0.0034], ["Ta", "2a", 0, 0.784, 0.4863], ["Te", "2a", 0, 0.0727, 0.3944], ["Te", "2a", 0, 0.1689, 0.8427], ["Te", "2a", 0, 0.3397, 0.1014], ["Te", "2a", 0, 0.4004, 0.6468], ["Te", "2a", 0, 0.5727, 0.3918], ["Te", "2a", 0, 0.6889, 0.8487], ["Te", "2a", 0, 0.8382, 0.0898], ["Te", "2a", 0, 0.9253, 0.6369]], "relaxed_in": "r²SCAN+rVV10", "starting_structure": "a calculated one from the Materials Project"}, "ground_state": {"method": "r²SCAN+rVV10", "program": "dft", "energy_above_hull_meV_per_atom": 7, "magnetic_order": "none"}, "notes_on_the_results": {"notes": ["By Löwdin's projections in the DFT code, Os1's d orbitals hold 7.17 electrons, and dxy + dx²−y² − (dxz + dyz)/2 − dz² is +0.08, with z along the axis of Vzz; Os2's d orbitals hold 7.16 electrons, and dxy + dx²−y² − (dxz + dyz)/2 − dz² is +0.09, with z along the axis of Vzz. These counts move charge from anions to cations, so they compare only between sites with like neighbours, and to about 0.03 electron. A positive imbalance makes Vzz more positive, but uneven p orbitals, which aren't counted, often outweigh it.", "At Ta1, Ta2, Te1, Te2, Te3, Te4, Te5, Te6, Te7 and Te8, a coarser mesh of k-points may change the gradient by up to a quarter, or by 0.04 × 10²¹ V/m² where it is small.", "We haven't compared a gradient at Os1 and Os2 with measurement, so the known error doesn't cover it."]}, "run_times": {"this_property": ["r²SCAN+rVV10 single point with electric field gradients (24 atoms, 312 k-points): 81 s on 16 vCPUs (Intel Xeon).", "r²SCAN+rVV10 single point with electric field gradients on a coarser k-mesh as a check (24 atoms, 162 k-points): 7.0 min on 4 vCPUs (Intel Xeon).", "r²SCAN+rVV10 single point (24 atoms, 162 k-points): 2.0 min on 16 vCPUs (AMD EPYC).", "Together these used 82 vCPU-minutes."]}}